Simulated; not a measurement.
{"step": "CH3N(C)CH2CH2N(CH2)CH3* → CH3N(C)CH2CH2N(CH)CH3* + H*", "face": "NiAl(110)", "about": "Part of a network of reactions for the thermal atomic layer deposition of NiAl on itself. The slab was cut from the crystal at rev-vdW-DF2's lattice (a = 2.881 Å), and is 6.2 Å thick, with its lowest 50% of atoms held and Al and Ni outermost. In rev-vdW-DF2 it had the lowest surface energy of 8 endings of 5 low-index faces that aren't polar, each in its smallest cell, at chemical potentials midway between those of the film's equilibria with its two neighbouring solids. In rev-vdW-DF2's tests of this slab with Cl, CO and an adatom, a finer k-mesh than the energies' moved an energy of adsorption by up to 0.02 eV (1.2%), a wider cell (where the site was the same) by 0.01 eV (1.1%), and more held layers by 0.04 eV (2.9%), where the percentages are of those energies' mean size.", "method": "Plane-wave PAW DFT in our DFT code. rev-vdW-DF2 made the structures and vibrations, from starts that learned potentials proposed, and r²SCAN+rVV10, optB88-vdW and RPBE are single points on those structures. optB88-vdW is close kin to rev-vdW-DF2, so their agreement shows little, and RPBE has no dispersion, so it binds large fragments too weakly. A star marks what is adsorbed. Each fragment is alone in its cell on a clean face, where a film that grows is crowded and rough. Energies are electronic, with no zero-point energy unless they say so. The slab is Al32Ni32, with its lowest 32 atoms held, in a cell of 0.94 nm² by 22.5 Å, with a dipole correction. Its k-mesh is 2×2 shifted for structures and 3×3 for energies, which are extrapolated from a Gaussian smearing of 0.2 eV. Each energy had a search for lower electronic states. rev-vdW-DF2's also tested for a magnet, and the other methods have spin only where it found one. Wavenumbers are with the slab held still, so by the reduced mass the stretch of a bond to one of its atoms is too low, by up to about half where that atom is much the lighter. Reactants and products are each at their lowest found, and apart, from runs that aren't among those timed here. Atoms count as bonded within 1.22 times the sum of their covalent radii plus 0.1 Å, and hollows of different stacking aren't told apart.", "search": "The learned potential PET-MAD began 18 scans and 40 guesses with the bonds half made, and refined the lowest, which it also tried at 24 other places. Another learned potential climbed from 32 copies of the lowest tops. DFT tried 4 of the lowest paths, and a lower one may exist. Moves between sites and conformers are taken to be faster than the step. One calculator jumped between all these structures, which is the likely cause of any warning on its trajectory's energy.", "known_errors": ["Against 15 barriers of small molecules on Ru, Rh, Ir and NiAl, derived from measurements (three are those of functionals that match molecular beams, one of them RPBE), the mean absolute error was 0.41 eV (46% of the mean size) in rev-vdW-DF2, 0.50 (55%) in r²SCAN+rVV10, 0.35 (39%) in optB88-vdW and 0.16 (18%) in RPBE. On average rev-vdW-DF2 put the 7 from the gas 0.56 eV (77%) too low, the 5 splittings on the surface 0.29 eV (31%) too low and the 3 recombinations 0.28 eV (22%) too high. In rev-vdW-DF2, 29 differences between them of over 0.2 eV (0.87 on average) were 58% off, and 86% had the right sign. So rev-vdW-DF2 missed our pass mark (0.2 eV and 25%, with differences under 50% off and 85% right in sign). RPBE met it. Trends between faces are barely tested. No measured case had a halogen, a precursor or a large ligand, or was on Mo or a silicide.", "A random 162 steps were searched again on PET-MAD alone, about three times as hard and from another seed. In rev-vdW-DF2 its top was over 0.1 eV lower (about 14% of a typical barrier) in 24, and that much higher in 11. Only 10 of the lower ones were converged saddles that lead to the products, and those were at most 0.5 eV lower.", "As a test of the program alone, VASP made r²SCAN+rVV10 single points on the same structures for 1099 steps of smaller fragments without spin. Its barriers differed from our DFT code's by a mean 0.004 eV (0.6% of their mean size), and by at most 0.03."], "outcome": "The top is a saddle that was converged on DFT's forces, with a negative curvature along its mode. DFT relaxations from its two sides gave the structures before and after it. Those could stop at 0.05 eV/Å, so either may be a shelf and no true minimum.", "top_above_the_reactants_eV": {"rev-vdW-DF2": 0.75, "r²SCAN+rVV10": 0.71, "optB88-vdW": 0.79, "RPBE": 0.9, "range": "0.19 eV, 24% of their mean size (0.08 eV without RPBE)"}, "reaction_energy_eV": {"rev-vdW-DF2": 0.16, "r²SCAN+rVV10": 0.03, "optB88-vdW": 0.21, "RPBE": 0.31, "range": "0.28 eV, 158% of their mean size (0.18 eV without RPBE)", "signs": "too near zero to tell"}, "rates": {"about": "By transition-state theory, at kT/h over the highest in free energy of the top and the two sides, with no tunnelling, diffusion or count of equivalent paths. Where two fragments meet, a constant is per site, and is to be multiplied by both coverages. The adsorbate's atoms vibrate harmonically on a rigid slab, with imaginary modes and those under 50 cm⁻¹ raised to that, which understates the entropy of what is loosely bound.", "°C": [200, 300, 400], "forward": {"rev-vdW-DF2_zero_point_change_to_the_top_eV": -0.14, "rev-vdW-DF2_prefactor_over_the_top_at_300_°C_per_s": "2.9e+12", "log10_rate_constant_per_s": {"rev-vdW-DF2": [6.0, 7.2, 8.0], "r²SCAN+rVV10": [6.3, 7.5, 8.2], "optB88-vdW": [5.5, 6.8, 7.7], "RPBE": [4.3, 5.8, 6.8], "range": [2.0, 1.7, 1.4], "range_without_RPBE": [0.8, 0.7, 0.5]}}, "backward": {"rev-vdW-DF2_zero_point_change_to_the_top_eV": 0.01, "rev-vdW-DF2_prefactor_over_the_top_at_300_°C_per_s": "5.9e+12", "log10_rate_constant_per_s": {"rev-vdW-DF2": [6.5, 7.6, 8.4], "r²SCAN+rVV10": [5.4, 6.7, 7.6], "optB88-vdW": [6.5, 7.6, 8.4], "RPBE": [6.4, 7.5, 8.3], "range": [1.1, 0.9, 0.8], "range_without_RPBE": [1.1, 0.9, 0.8]}}}, "in_rev-vdW-DF2": {"apart": {"CH3N(C)CH2CH2N(CH2)CH3*": "C to 2 Al and 2 Ni; N to 1 Al; C to 1 Ni", "CH3N(C)CH2CH2N(CH)CH3*": "C to 2 Al and 2 Ni; N to 1 Al; C to 2 Al and 1 Ni", "H*": "H to 1 Al and 2 Ni"}, "along_the_path": {"before": {"eV_against_the_top_on_the_structures_mesh": -0.64, "parting_C14–H15_Å": 1.12, "bonded": "C to 2 Al and 2 Ni; N to 1 Al; C to 1 Al and 1 Ni"}, "top": {"eV_against_the_top_on_the_structures_mesh": 0.0, "parting_C14–H15_Å": 1.75, "bonded": "C to 2 Al and 2 Ni; N to 1 Al; C to 1 Al and 1 Ni; H to 1 Ni"}, "after": {"eV_against_the_top_on_the_structures_mesh": -0.19, "parting_C14–H15_Å": 2.47, "bonded": "C to 2 Al and 2 Ni; N to 1 Al; C to 2 Al and 1 Ni; H to 2 Al and 1 Ni"}}, "at_the_top": {"bonds_to_the_slab_Å": {"C1–Ni(s)": [1.91, 1.92], "C1–Al(s)": [2.23, 2.29], "N13–Al(s)": [2.15], "C14–Ni(s)": [2.04], "C14–Al(s)": [2.05], "H15–Ni(s)": [1.5]}, "own_bonds_Å": {"C1–N2": 1.36, "N2–C3": 1.46, "N2–C7": 1.46, "C7–C10": 1.52, "C10–N13": 1.5, "N13–C14": 1.51, "N13–C17": 1.49}, "bader_charge_e": -1.9, "bader_charges_e": {"C1": -0.5, "N2": -1.09, "C3": 0.33, "C7": 0.34, "C10": 0.29, "N13": -1.07, "C14": -0.48, "C17": 0.27}, "work_function_eV": {"clean": 4.89, "with_it": 3.25}, "d_band_centre_of_the_bonded_atoms_when_clean_eV": -1.53, "largest_move_of_a_slab_atom_Å": 0.2, "wavenumbers_cm-1": "779i 83 104 128 142 158 202 232 247 264 283 300 347 358 397 432 476 511 560 583 664 749 805 855 929 936 978 1012 1058 1064 1077 1110 1130 1173 1216 1242 1289 1332 1348 1353 1384 1391 1403 1410 1418 1425 1429 1448 1869 2881 2886 2890 2893 2908 2960 2963 2967 2971 3007 3011", "structure_Å": "C1 0.00 0.00 1.02; N2 0.03 0.11 2.37; C3 -0.82 -0.70 3.22; H4 -0.93 -1.70 2.77; H5 -1.83 -0.26 3.31; H6 -0.38 -0.79 4.23; C7 0.71 1.25 2.98; H8 1.14 0.93 3.94; H9 1.53 1.54 2.30; C10 -0.16 2.47 3.28; H11 0.51 3.17 3.81; H12 -0.97 2.20 3.98; N13 -0.78 3.25 2.16; C14 -1.99 2.55 1.59; H15 -3.25 3.72 1.29; H16 -2.68 2.29 2.41; C17 -1.16 4.55 2.80; H18 -1.63 5.20 2.04; H19 -0.26 5.05 3.17; H20 -1.87 4.37 3.63; Al(s) -1.74 1.17 0.10; Al(s) 1.60 -1.17 -0.02; Ni(s) 0.85 1.23 -0.18; Ni(s) -0.99 -1.25 -0.04; Al(s) 0.00 3.56 0.18; Ni(s) -2.64 3.55 -0.06"}}, "run_times": ["a search for a fragment's poses with the learned potential PET-MAD (84 atoms): 752 s on 16 vCPUs (AMD EPYC).", "a search for a step's saddles with the learned potential PET-MAD (84 atoms): 990 s on 16 vCPUs (Intel Xeon).", "rev-vdW-DF2 search for a saddle and its ends in our DFT code, with the learned potential PET-MAD choosing the steps, 2 runs (84 atoms): 338 to 1,141 s each on 16 vCPUs (AMD EPYC, Intel Xeon).", "rev-vdW-DF2 relaxation of a slab in our DFT code (64 atoms): 23 s on 16 vCPUs (AMD EPYC).", "rev-vdW-DF2 single point on a slab in our DFT code, with a search for lower electronic states, 3 runs (64 to 84 atoms): 11 to 382 s each on 16 vCPUs (AMD EPYC).", "r²SCAN+rVV10 single point on a slab in our DFT code, with a search for lower electronic states, 2 runs (64 to 84 atoms): 71 to 135 s each on 16 vCPUs (AMD EPYC).", "optB88-vdW single point on a slab in our DFT code, with a search for lower electronic states, 2 runs (64 to 84 atoms): 18 to 43 s each on 16 vCPUs (AMD EPYC, Intel Xeon).", "RPBE single point on a slab in our DFT code, with a search for lower electronic states, 2 runs (64 to 84 atoms): 17 to 33 s each on 16 vCPUs (AMD EPYC, Intel Xeon).", "searches for saddles and their ends with a learned potential, and not DFT (84 atoms): 19 s on one shared H100.", "rev-vdW-DF2 force constants of an adsorbate by finite differences in our DFT code, 4 runs (84 atoms): 256 to 388 s each on 16 vCPUs (AMD EPYC, Intel Xeon)."]}